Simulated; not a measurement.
{"fragment": "CH3C(C)C(CC)CHCHCC", "formula": "C10H5", "face": "Ru(0001)", "about": "Part of a network of reactions for the thermal atomic layer deposition of Ru on itself. The slab was cut from the crystal at rev-vdW-DF2's lattice (a = 2.711, c = 4.276 Å), and is 6.4 Å thick, with its lowest 50% of atoms held. In rev-vdW-DF2's tests of this slab with Cl, CO and an adatom, a finer k-mesh than the energies' moved an energy of adsorption by up to 0.01 eV (0.5%), a wider cell (where the site was the same) by 0.01 eV (0.6%), and more held layers by 0.07 eV (3.3%), where the percentages are of those energies' mean size.", "method": "Plane-wave PAW DFT. rev-vdW-DF2 made the structures and vibrations, from starts that learned potentials proposed, and r²SCAN+rVV10, optB88-vdW and RPBE are single points on those structures. optB88-vdW is close kin to rev-vdW-DF2, so their agreement shows little, and RPBE has no dispersion, so it binds large fragments too weakly. A star marks what is adsorbed. Each fragment is alone in its cell on a clean face, where a film that grows is crowded and rough. Energies are electronic, with no zero-point energy unless they say so. The slab is Ru100, with its lowest 50 atoms held, in a cell of 1.59 nm² by 25 Å, with a dipole correction. Its k-mesh is 2×2 shifted for structures and 3×3 shifted for energies, which are extrapolated from a Gaussian smearing of 0.2 eV. Each energy had a search for lower electronic states. rev-vdW-DF2's also tested for a magnet, and the other methods have spin only where it found one. Free molecules and solids were relaxed in rev-vdW-DF2 too, in cells and meshes of their own, and each method has one cutoff for them and the slab. Atoms count as bonded within 1.22 times the sum of their covalent radii plus 0.1 Å, and hollows of different stacking aren't told apart. Wavenumbers are with the slab held still, so by the reduced mass the stretch of a bond to one of its atoms is too low, by up to about half where that atom is much the lighter.", "search": "The learned potential PET-MAD relaxed 112 starts, which were made by docking it at random sites. It then tried 96 changes to the lowest. Another learned potential relaxed 144 more starts. DFT relaxed 4 of the proposed structures.", "known_errors": ["Against 9 binding energies of H, O and small molecules on Ru, Rh and Ir, derived from measurements, the mean absolute error was 0.33 eV (29% of the mean size) in rev-vdW-DF2, 0.49 (43%) in r²SCAN+rVV10, 0.33 (29%) in optB88-vdW and 0.29 (25%) in RPBE. In rev-vdW-DF2, all of them were too strong. RPBE's error is mostly that of NH₃ and two alkanes, which it binds too weakly or not at all. In rev-vdW-DF2, 7 differences between them of over 0.2 eV (0.61 on average) were 25% off, and 100% had the right sign. So rev-vdW-DF2 missed our pass mark (0.2 eV and 25%, with differences under 50% off and 85% right in sign). Trends between faces are barely tested. No measured case had a halogen, a precursor or a large ligand, or was on Mo or a compound.", "A random 75 early fragments were searched again, about three times as hard and from another seed. In rev-vdW-DF2 that found a state over 0.1 eV lower (3% of a mean formation energy) in 6 of them, by at most 0.8 eV. The larger ones among them had had about 50 to 65 starts on PET-MAD, where later ones have 112."], "first_starts_that_became_something_else_on_PET-MAD": {"cyclo[C(C)CC(CH3)C(CC)CHCH]*": 5, "cyclo[C(C(C)(CH3))CCC(C)CHCH]*": 3, "cyclo[C(C(C)(CH3))CCCCCHCH]*": 2, "cyclo[C(C(C)(CH3))C(C)C(C)CHCH]*": 2, "others": 8}, "formation_energy_eV": {"reaction": "10 CH4(g) → CH3C(C)C(CC)CHCHCC* + 17.5 H2(g)", "rev-vdW-DF2": 10.33, "r²SCAN+rVV10": 11.52, "optB88-vdW": 10.66, "RPBE": 13.89, "range": "3.56 eV, 31% of their mean size (1.19 eV without RPBE)", "signs": "agree"}, "in_rev-vdW-DF2": {"bonded": "C to 3 Ru (×5); C to 1 Ru (×4)", "bonds_to_the_slab_Å": {"C1–Ru(s)": [2.0, 2.07, 2.15], "C2–Ru(s)": [2.07, 2.42, 2.43], "C3–Ru(s)": [2.27], "C5–Ru(s)": [2.35], "C7–Ru(s)": [2.21], "C8–Ru(s)": [2.13, 2.24, 2.48], "C9–Ru(s)": [1.99, 2.18, 2.19], "C10–Ru(s)": [2.32], "C11–Ru(s)": [1.97, 2.07, 2.09]}, "own_bonds_Å": {"C1–C2": 1.38, "C2–C3": 1.43, "C3–C5": 1.43, "C5–C7": 1.49, "C7–C8": 1.45, "C8–C9": 1.36, "C7–C10": 1.46, "C10–C11": 1.43, "C10–C12": 1.51}, "bader_charge_e": -1.91, "bader_charges_e": {"C1": -0.44, "C2": -0.32, "C3": -0.04, "C5": -0.08, "C7": -0.03, "C8": -0.34, "C9": -0.39, "C10": -0.01, "C11": -0.5, "C12": 0.03}, "work_function_eV": {"clean": 5.29, "with_it": 4.75}, "d_band_centre_of_the_bonded_atoms_when_clean_eV": -1.46, "largest_move_of_a_slab_atom_Å": 0.23, "wavenumbers_cm-1": "117 145 171 201 245 262 283 298 329 353 359 387 394 426 434 454 502 522 543 557 578 662 738 800 864 907 952 989 1016 1051 1161 1262 1277 1316 1345 1373 1414 1423 1481 1485 2931 2998 3030 3049 3051", "poses_and_their_eV_above_it_on_the_structures_mesh": [["C to 3 Ru (×5); C to 1 Ru (×4)", 0.0], ["C to 3 Ru (×5); C to 1 Ru (×2)", 0.07], ["C to 3 Ru (×4); C to 2 Ru", 0.1], ["C to 3 Ru (×3); C to 1 Ru; C to 2 Ru", 0.46]], "structure_Å": "C1 0.00 0.00 1.35; C2 1.29 0.34 1.68; C3 2.21 1.18 2.38; H4 1.78 2.02 2.94; C5 3.63 1.06 2.37; H6 4.16 1.90 2.84; C7 4.45 -0.16 2.14; C8 5.79 0.07 1.64; C9 6.92 0.82 1.47; C10 3.87 -1.49 2.26; C11 4.23 -2.48 1.29; C12 2.81 -1.79 3.29; H13 1.90 -2.21 2.86; H14 3.24 -2.56 3.96; H15 2.57 -0.91 3.90; Ru(s) 1.43 -0.85 0.00; Ru(s) 0.05 1.60 0.03; Ru(s) -1.32 -0.85 0.11; Ru(s) 2.81 1.56 0.22; Ru(s) 4.10 -0.80 0.05; Ru(s) 6.88 -0.88 0.08; Ru(s) 5.50 1.57 0.00; Ru(s) 8.20 1.51 0.11; Ru(s) 2.75 -3.24 0.06; Ru(s) 5.58 -3.24 0.07"}, "run_times": ["a search for a fragment's poses with the learned potential PET-MAD (115 atoms): 1,230 s on 16 vCPUs (AMD EPYC).", "relaxations with a learned potential, and not DFT (115 atoms): 15 s on one shared H100.", "rev-vdW-DF2 relaxation of a slab, 5 runs (100 to 115 atoms): 82 to 444 s each on 16 vCPUs (AMD EPYC).", "rev-vdW-DF2 single point on a slab, with a search for lower electronic states, 4 runs (100 to 115 atoms): 47 to 1,025 s each on 16 vCPUs (AMD EPYC).", "r²SCAN+rVV10 single point on a slab, with a search for lower electronic states, 2 runs (100 to 115 atoms): 266 to 698 s each on 16 vCPUs (AMD EPYC).", "optB88-vdW single point on a slab, with a search for lower electronic states, 2 runs (100 to 115 atoms): 78 to 162 s each on 16 vCPUs (AMD EPYC).", "RPBE single point on a slab, with a search for lower electronic states, 2 runs (100 to 115 atoms): 54 to 140 s each on 16 vCPUs (AMD EPYC).", "rev-vdW-DF2 force constants of an adsorbate by finite differences in the DFT code, 3 runs (115 atoms): 1,413 to 1,554 s each on 16 vCPUs (AMD EPYC)."]}